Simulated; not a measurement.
{"formula": "NaIrCdH6", "space_group": "F-43m", "property": "refractive index and optical absorption", "method": {"name": "r²SCAN by independent particles, moved to HSE06's gap, without excitons, local fields, phonons or spin–orbit coupling", "program": "dft", "known_error": "In our tests on 54 crystals with direct gaps over 1.2 eV, it missed the refractive index measured below the gap by 3% on average, while Abbe numbers were about a quarter too high, and absorption near the edge was often only half the measured."}, "notes": ["If p, d or f levels of Ir form a band edge, spin–orbit coupling mixes them, which can brighten a weak or forbidden transition, though not one that parity forbids.", "If this gap lies between the filled and the empty d levels of Ir, excitations within that shell can absorb light far below it.", "The onsets share the error of HSE06's gap. In our tests on nine compounds of Pd, Pt or Ir without moments, none an oxide, fluoride or chloride, HSE06 missed the measured gap by 0.3 eV on average, either way.", "Coordinates of k are in the reciprocal axes of the conventional cell.", "The remaining notes are on the crystal's structure and ground state.", "The gap in r²SCAN is typically 20 to 30% too narrow, by our tests."], "caution": "Some of these results are doubtful; see the notes after them.", "structure": {"cell": {"a": 6.949}, "sites": [["Na", "4a", 0, 0, 0], ["Ir", "4c", 0.25, 0.25, 0.25], ["Cd", "4b", 0.5, 0.5, 0.5], ["H", "24g", 0.0112, 0.25, 0.25]], "relaxed_in": "r²SCAN", "starting_structure": "a calculated one, made by putting other elements into a structure from the Materials Project or the Crystallography Open Database and relaxing it with the learned potential PET-OMat"}, "values": {"refractive_index_at_long_wavelengths": 2.13, "electronic_permittivity": 4.53, "refractive_index_at_589_nm": 2.18, "abbe_number": 29, "onset_of_direct_absorption_at_1_per_μm_eV": 5.41, "onset_above_band_gap_eV": 0.8, "onset_of_direct_absorption_at_10_per_μm_eV": 5.52, "direct_absorption_at_589_nm_per_μm": 0, "efficiency_of_an_ideal_solar_cell_0.5_μm_thick_by_direct_absorption_percent": 0.0}, "ground_state": {"method": "r²SCAN", "program": "dft", "energy_above_hull_meV_per_atom": 0, "magnetic_order": "none"}, "notes_on_the_results": {"notes": ["Every transition is moved up by 0.94 eV, which makes the least direct gap 5.15 eV, as in HSE06. The band gap in HSE06 is 4.61 eV, and without phonons nothing is absorbed between the two.", "The transition across r²SCAN's least direct gap, at a point near k = (0.81, 0, 0), is forbidden or nearly so: its Kane energy 2|p|²/m is under 0.01 eV. The first transition at that point whose mean Kane energy is 1 eV or more lies 1.49 eV higher.", "Up to 12 eV, the mean ε₂, smoothed by 0.1 eV, has 5 peaks, of which the lowest in energy and the most prominent are 6.7 at 6.1 eV, 8.1 at 7.1 eV, 8.0 at 7.8 eV and 8.5 at 9.7 eV.", "Spin–orbit coupling, which is left out, narrows the least direct gap by 0.27 eV, and may move the onsets by as much."]}, "run_times": {"this_property": ["HSE06 single point with band energies (9 atoms, 4×4×4 k-mesh, bands at 3 k-points): 7 s on 16 vCPUs (AMD EPYC).", "r²SCAN single point with independent-particle optics (9 atoms, 6×6×6 k-mesh, 53 bands, k·p interpolation between the k-points): 10 s on 4 vCPUs (AMD EPYC).", "r²SCAN single point with independent-particle optics (9 atoms, 6×6×6 k-mesh, 1 k-point for the optics, 20 empty bands): 4 s on 4 vCPUs (AMD EPYC).", "Together these used 2.8 vCPU-minutes."]}}